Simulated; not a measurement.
{"step": "SiH3CH3* → SiH2CH3* + H*", "covered_by": "Cl*, 14 in the cell, or 8.8 a nm²", "face": "MnP-type RhSi(011)", "about": "Part of a network of reactions for the thermal atomic layer deposition of RhSi on itself. The slab was cut from the crystal at rev-vdW-DF2's lattice (a = 5.570, b = 3.107, c = 6.393 Å), and is 7.0 Å thick, with its lowest 50% of atoms held and Si outermost. In rev-vdW-DF2 it had the lowest surface energy of 38 endings of 9 low-index faces that aren't polar, each in its smallest cell, at chemical potentials midway between those of the film's equilibria with its two neighbouring solids. In rev-vdW-DF2's tests of this slab with Cl, CO and an adatom, a finer k-mesh than the energies' moved an energy of adsorption by up to 0.02 eV (1.2%), and more held layers by 0.05 eV (3.8%), where the percentages are of those energies' mean size. The film is taken to be this form of the crystal, though it may grow in another, or be amorphous.", "method": "Plane-wave PAW DFT in our DFT code. rev-vdW-DF2 made the structures and vibrations, from starts that learned potentials proposed, and r²SCAN+rVV10, optB88-vdW and RPBE are single points on those structures. optB88-vdW is close kin to rev-vdW-DF2, so their agreement shows little. RPBE has no dispersion, so it binds large fragments too weakly, to the slab and to each other. A star marks what is adsorbed. Energies are electronic, with no zero-point energy unless they say so. PET-MAD ran with D3 dispersion. The slab is Rh48Si48, with its lowest 48 atoms held, in a cell of 1.58 nm² by 25 Å, with a dipole correction. Its k-mesh is 2×2 shifted for structures and 2×2 shifted for energies, which are extrapolated from a Gaussian smearing of 0.2 eV. Each energy had a search for lower electronic states. rev-vdW-DF2's also tested for a magnet, and the other methods have spin only where it found one. In a bond or a structure the slab's atoms are marked (s) and the layer's (l), and z is from the slab's highest atom under the layer alone. Atoms count as bonded within 1.22 times the sum of their covalent radii plus 0.1 Å, and hollows of different stacking aren't told apart. Wavenumbers are with the slab held still, so by the reduced mass the stretch of a bond to one of its atoms is too low, by up to about half where that atom is much the lighter. The layer is held still too, so the stretch of a heavy atom's bond to one of its light atoms can be several times too low. The layer's copies are spectators, and whatever the equation names is added to them. Every structure has that same count, which stay whole on the slab but are arranged anew, and its energy is taken against the layer alone, as its own search arranged it, which needn't be the lowest way. What is added can squeeze the spectators into the rest of a small cell, which can cost more than on a wide face at this coverage. Only a metal atom that is added, bare or in a complex, may bond to spectators, and not if one of its ligands is their like. Any other bond to one counts as another species, and so as another step. Whether such a layer would form, or last at a process's temperature, isn't tested here. Each reactant and product is at its lowest found, in a cell of its own with the whole layer. But SiH3CH3* was sought by landing the free molecule, so a lower form may lie behind a barrier. A path may pass through such a form, and the values still count from the given one.", "the_layer_alone_in_rev-vdW-DF2": {"copies_by_their_bonds": {"Cl to 1 Si": 8, "Cl to 2 Rh": 6}}, "search": "The learned potential PET-MAD began 18 scans and 40 guesses with the bonds half made, tried tops in 96 further arrangements of the spectators, and refined the lowest. DFT tried 3 of its lowest paths, and a lower one may exist. Moves between sites, of the spectators too, are taken to be faster than the step.", "known_errors": ["Against 15 barriers of small molecules on Ru, Rh, Ir and NiAl, derived from measurements (three are those of functionals that match molecular beams, one of them RPBE), the mean absolute error was 0.41 eV (46% of the mean size) in rev-vdW-DF2, 0.50 (55%) in r²SCAN+rVV10, 0.35 (39%) in optB88-vdW and 0.16 (18%) in RPBE. On average rev-vdW-DF2 put the 7 from the gas 0.56 eV (77%) too low, the 5 splittings on the surface 0.29 eV (31%) too low and the 3 recombinations 0.28 eV (22%) too high. In rev-vdW-DF2, 29 differences between them of over 0.2 eV (0.87 on average) were 58% off, and 86% had the right sign. So rev-vdW-DF2 missed our pass mark (0.2 eV and 25%, with differences under 50% off and 85% right in sign). RPBE met it. Trends between faces are barely tested. No measured case had a halogen, a precursor or a large ligand, or was on Mo or a silicide.", "That check is of clean faces. Among spectators only two values were checked, water's binding among O on Ru and CO's barrier to burning among O on Rh (with 0.44 of a layer, against the measured 0.5), and the mean absolute error was 0.18 eV (20% of the mean size) in rev-vdW-DF2, 0.33 (37%) in r²SCAN+rVV10, 0.18 (21%) in optB88-vdW and 0.27 (30%) in RPBE. These are too few for a pass.", "A lower arrangement may exist. A fragment that is no step's reactant has seldom had such a start.", "Of 161 random states and tops on covered faces, a search twice as long from another seed found one lower by over 0.1 eV for 29 (18%), by 1.12 eV at most, and only a higher one for 25. It found one for 1 of the 2 that had none.", "In 14 random cases with no spin in the narrower cells, VASP's r²SCAN+rVV10 gave the saddles' heights over their two ends within 0.008 eV of this program's on average (1.0% of their mean size), and 0.04 eV at worst."], "outcome": "The top is a saddle that was converged on DFT's forces, with a negative curvature along its mode. DFT relaxations from its two sides gave the structures before and after it. Those could stop at 0.05 eV/Å, so either may be a shelf and no true minimum. DFT also followed that first stretch, and its top lies 0.27 eV lower in rev-vdW-DF2, though that is no converged saddle.", "top_above_the_free_molecule_eV": {"covered": {"rev-vdW-DF2": -0.26, "r²SCAN+rVV10": -0.41, "optB88-vdW": -0.05, "RPBE": 1.11, "range": "1.52 eV, 332% of their mean size (0.36 eV without RPBE)", "signs": "differ, but only by RPBE's"}, "clean": {"rev-vdW-DF2": -0.44, "r²SCAN+rVV10": -0.51, "optB88-vdW": -0.44, "RPBE": 0.2}}, "top_above_the_products_eV": {"covered": {"rev-vdW-DF2": 0.92, "r²SCAN+rVV10": 0.98, "optB88-vdW": 0.92, "RPBE": 0.81, "range": "0.17 eV, 19% of their mean size (0.06 eV without RPBE)"}, "clean": {"rev-vdW-DF2": 1.11, "r²SCAN+rVV10": 1.26, "optB88-vdW": 1.04, "RPBE": 0.98}}, "rise_of_the_top_from_the_clean_face_eV": {"rev-vdW-DF2": 0.19, "r²SCAN+rVV10": 0.1, "optB88-vdW": 0.4, "RPBE": 0.91, "range": "0.81 eV, 202% of their mean size (0.30 eV without RPBE)", "signs": "agree"}, "rates": {"about": "By transition-state theory, at kT/h over the highest in free energy of the top and the two sides, with no tunnelling, diffusion or count of equivalent paths. Where two fragments meet, a constant is per site, and is to be multiplied by both coverages. The adsorbate's atoms vibrate harmonically on a rigid slab, with imaginary modes and those under 50 cm⁻¹ raised to that, which understates the entropy of what is loosely bound. They leave out the layer's own vibrations and the entropy of its arrangements. The reactants apart have no energy here, so no rise to them is counted.", "°C": [200, 300, 400], "backward": {"rev-vdW-DF2_zero_point_change_to_the_top_eV": -0.04, "rev-vdW-DF2_prefactor_over_the_top_at_300_°C_per_s": "9.1e+12", "log10_rate_constant_per_s": {"rev-vdW-DF2": [3.6, 5.2, 6.4], "r²SCAN+rVV10": [2.9, 4.7, 5.9], "optB88-vdW": [3.6, 5.2, 6.4], "RPBE": [4.7, 6.1, 7.2], "range": [1.8, 1.4, 1.3], "range_without_RPBE": [0.7, 0.5, 0.5]}}}, "in_rev-vdW-DF2": {"apart": {"SiH2CH3*": "Si to 2 Rh and 1 Si; H to 1 Rh", "H*": "H to 1 Rh"}, "along_the_path": {"before": {"eV_against_the_top_on_the_structures_mesh": -0.27, "parting_Si5–H8_Å": 1.65, "bonded": "Si to 2 Rh; H to 1 Rh (×2)"}, "top": {"eV_against_the_top_on_the_structures_mesh": 0.0, "parting_Si5–H8_Å": 1.82, "bonded": "Si to 2 Rh; H to 1 Rh (×2)"}, "after": {"eV_against_the_top_on_the_structures_mesh": -0.68, "parting_Si5–H8_Å": 3.15, "bonded": "Si to 2 Rh; H to 1 Rh (×2)"}}, "at_the_top": {"bonds_to_the_slab_Å": {"Si5–Rh(s)": [2.41, 2.53], "H7–Rh(s)": [1.61], "H8–Rh(s)": [1.68]}, "own_bonds_Å": {"C1–H2": 1.1, "C1–H3": 1.09, "C1–H4": 1.1, "C1–Si5": 1.87, "Si5–H6": 1.5, "Si5–H7": 1.85, "Si5–H8": 1.82}, "bader_charge_e": 0.4, "bader_charges_e": {"C1": -0.73, "H2": 0.05, "H3": 0.06, "H4": 0.05, "Si5": 2.03, "H6": -0.63, "H7": -0.18, "H8": -0.24}, "work_function_eV": {"the_layer_alone": 6.07, "with_it": 5.75}, "wavenumbers_cm-1": "416i 116 140 198 220 227 287 352 621 679 727 756 813 872 987 1215 1381 1391 1621 1856 2102 2955 3032 3083", "to_the_nearest_spectators_Å": ["H7–Cl(l) 2.48", "H8–Cl(l) 2.51", "H3–Cl(l) 2.74"], "structure_Å": "C1 0.00 0.00 2.85; H2 0.53 -0.82 3.35; H3 0.64 0.89 2.83; H4 -0.94 0.21 3.39; Si5 -0.49 -0.62 1.16; H6 -1.54 -1.66 1.38; H7 -0.81 1.13 0.65; H8 0.16 -2.17 0.45; Rh(s) -1.19 0.73 -0.87; Rh(s) 0.86 -1.22 -0.75; Cl(l) -1.77 2.92 2.08; Cl(l) 1.47 -3.51 2.13; Cl(l) 1.81 2.61 1.05"}}, "notes": ["In rev-vdW-DF2 the minimum just before the top lies 0.24 eV below the lowest state that the reactant's own search found, so no energy or rate is taken from that state.", "The two faces' tops are bound in unlike ways, so their difference includes a change of path."], "run_times": ["a search for a fragment's layers with the learned potential PET-MAD (116 atoms): 2,883 s on 16 vCPUs (AMD EPYC).", "anneals by molecular dynamics, and relaxations with a learned potential, and not DFT (110 atoms): 41 s on one shared H100.", "relaxations with a learned potential, and not DFT (110 atoms): 1 s on one shared H100.", "rev-vdW-DF2 relaxation of a slab in our DFT code, 5 runs (110 atoms): 93 to 126 s each on 16 vCPUs (AMD EPYC).", "rev-vdW-DF2 single point on a slab in our DFT code, with a search for lower electronic states, 4 runs (110 to 118 atoms): 44 to 576 s each on 16 vCPUs (AMD EPYC, Intel Xeon).", "a search for a fragment's poses with the learned potential PET-MAD (104 atoms): 218 s on 16 vCPUs (AMD EPYC).", "a search for a step's saddles with the learned potential PET-MAD, 2 runs (104 to 118 atoms): 1,896 to 2,419 s each on 16 vCPUs (AMD EPYC, Intel Xeon).", "a search for a fragment's poses among spectators with the learned potential PET-MAD (118 atoms): 396 s on 16 vCPUs (AMD EPYC).", "rev-vdW-DF2 search for a saddle and its ends in our DFT code, with the learned potential PET-MAD choosing the steps, 2 runs (118 atoms): 427 to 2,782 s each on 16 vCPUs (AMD EPYC).", "r²SCAN+rVV10 single point on a slab in our DFT code, with a search for lower electronic states, 2 runs (110 to 118 atoms): 350 to 662 s each on 16 vCPUs (Intel Xeon).", "optB88-vdW single point on a slab in our DFT code, with a search for lower electronic states, 2 runs (110 to 118 atoms): 121 to 144 s each on 16 vCPUs (Intel Xeon).", "RPBE single point on a slab in our DFT code, with a search for lower electronic states, 2 runs (110 to 118 atoms): 61 to 63 s each on 16 vCPUs (Intel Xeon).", "rev-vdW-DF2 force constants of an adsorbate by finite differences in our DFT code, 2 runs (118 atoms): 710 to 1,758 s each on 16 vCPUs (Intel Xeon)."]}